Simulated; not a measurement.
{"formula": "Mg6Sn2Ge", "space_group": "Immm", "property": "effective masses", "method": {"name": "r²SCAN without spin–orbit coupling or phonons, as the bare bands' conductivity masses, averaged over each edge's carriers at 300 K", "program": "The DFT code and BoltzTraP2 26.3.1", "known_error": "In our tests against HSE06 with spin–orbit coupling, r²SCAN's mean masses were 8% off for the electrons of 12 semiconductors and 13% off for the holes of nine, which were mostly too light."}, "notes": ["A carrier's mass is the harmonic mean over directions.", "The distance to the next band is the least at one k-point, among the states within 0.1 eV of the edge.", "Spin–orbit coupling on its heavy atoms can change the masses markedly.", "Coordinates of k are in the reciprocal axes of the conventional cell.", "The remaining notes are on the crystal's structure and ground state.", "With spin–orbit coupling a gap in r²SCAN is usually too narrow, so it needn't be nearer the real one than the gap without."], "caution": "The crystal's structure or ground state is in some doubt; see the notes after the results.", "structure": {"cell": {"a": 4.691, "b": 6.639, "c": 14.049}, "sites": [["Mg", "4g", 0, 0.2618, 0], ["Mg", "8l", 0, 0.2435, 0.3393], ["Sn", "4i", 0, 0, 0.1662], ["Ge", "2c", 0.5, 0.5, 0]], "relaxed_in": "r²SCAN", "starting_structure": "a calculated one from the Alexandria database"}, "values": {"electron_mass_mₑ": 0.29, "electron_masses_by_direction_mₑ": {"along a": 0.16, "along b": 0.42, "along c": 0.5}, "electron_density_of_states_mass_mₑ": 0.52, "effective_density_of_conduction_states_at_300_K_per_cm3": 9.3e+18, "conduction_bottom_at": "zone-boundary point k = (0, 0, 1)", "distance_to_the_next_conduction_band_eV": 0.01, "hole_mass_mₑ": 0.29, "hole_masses_by_direction_mₑ": {"along a": 0.16, "along b": 0.34, "along c": 0.83}, "hole_density_of_states_mass_mₑ": 0.75, "effective_density_of_valence_states_at_300_K_per_cm3": 1.6e+19, "valence_top_at": "Γ", "distance_to_the_next_valence_band_eV": 0.01}, "ground_state": {"method": "r²SCAN", "program": "dft", "energy_above_hull_meV_per_atom": 9, "magnetic_order": "none"}, "notes_on_the_results": {"notes": ["The remaining notes are on the crystal's structure and ground state.", "In r²SCAN, a gap as narrow as this crystal's is often half the real one, or less."]}, "run_times": {"this_property": ["r²SCAN single point with band energies, 2 runs (9 atoms, 120 k-points): 7 s (bands at 1 k-point) and 12 s (bands at 50 k-points) on 4 vCPUs (AMD EPYC).", "r²SCAN single point with band energies, 5 runs (9 atoms, 120 k-points): from 8 s (bands at 320 k-points) to 12 s (bands at 256 k-points) on 16 vCPUs (AMD EPYC), summing to 51 s.", "BoltzTraP2, band interpolation and Boltzmann transport (9 atoms, 5 bands, 790 irreducible k-points): 23 s on 4 vCPUs (AMD EPYC).", "Together these used 16 vCPU-minutes."]}}